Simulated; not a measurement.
{"material": "amorphous SiO₂/largely crystalline HfO₂ with an oxide layer of Te, at 10.9×10¹⁴ cations/cm²", "family": "thinner and thicker dipole layers between amorphous silica and largely crystalline hafnia", "design": {"dopant": "Te", "codopant": null, "share": 50, "cations": 12}, "added_cations_1e14_per_cm2": {"Te": 10.88}, "method": "Learned potentials made this structure. NEP89 quenched the two films, and PET-MAD relaxed them, and then, with every mass set to 25 u, melted the middle of the stack at 5000 K, held it at 3200 K for 4.5 ps, cooled it to 1400 K in 9 ps and then to 100 K, and relaxed it. r²SCAN at 500 eV (PAW, Γ point, dipole correction) then relaxed it for up to 12 steps, towards 0.12 eV/Å. Atoms tagged 0 stayed where the potentials put them, and those tagged 2 moved as one body. The undoped stacks' and crystalline oxides' values were calculated beforehand in the DFT code, with the same PAW files. A threshold shift is the vacuum step of a blank, which is the same stack with a layer of HfO₂, less this stack's. The blank's layer has as many cations as this one. What HSE06 adds to the blank is taken from a blank with eight. No cell was tested for whether bonds still join the silica to the hafnia.", "check_against_measurements": "At this dose the method failed its check. With La, Al and Y, mean shifts from the blank were 0.37 V off, where predicting no shift gives 0.29, though the three came out in the measured order. From the stack with no layer, which wasn't the check's zero, they were 0.20 V off. The measured values were interpolated or scaled from other doses, and the other elements and quantities are unchecked at this one. No measured shift was compared for Te.", "limits": "There is no silicon channel, gate metal or fixed charge, and the layer was put at the interface by hand. The potentials have no explicit long-range electrostatics. PET-MAD's energies favour large dipoles more than r²SCAN's do, so it probably exaggerates differences between layers. The slab's free faces can set its gap. The melt's height is fixed by an assumed volume for each oxide, which the added thickness mostly repeats.", "note": "This is one small glass. Its step scatters from glass to glass by 0.6 to 1.2 V, depending on the layer, so only the mean of many is a prediction. A state's shares are as the DFT code divides it among the atoms, and another division would give other shares.", "zero_of_the_shifts": "The blank only adds HfO₂ to HfO₂, which should shift nothing, yet its vacuum step lies 0.41 ± 0.05 V from that of the stack with no layer, for an unknown cause. So the zero of these shifts is unsure by about that much, and those from the blank were mostly more negative than the measured ones.", "threshold_shift_of_all_cells_V": {"mean": -0.941, "standard_error": 0.08, "cells": 128, "mean_from_the_stack_with_no_layer": -0.531}, "r2SCAN": {"vacuum_step_hafnia_less_silica_eV": 0.022, "slab_gap_eV": 2.915, "highest_filled_state_shares": {"Si": 0.0, "O": 0.95, "Hf": 0.04, "Te": 0.0}, "lowest_empty_state_shares": {"Si": 0.02, "O": 0.41, "Hf": 0.02, "Te": 0.55}, "threshold_shift_V": -2.167, "largest_force_left_eV_per_angstrom": 0.12, "dopants": {"Te": {"effective_coordination_number": 3.31, "oxygen_bond_angstrom": 1.931, "share_of_its_oxygens_on_Si": 0.18, "share_of_its_oxygens_on_Hf": 0.61}}, "Si_O_Si_bridges": 45, "oxygens_on_one_Si": 6, "O_O_bonds": 0}, "structure_from_the_learned_potentials": {"cell_angstrom": [10.5, 10.5, 32.0], "elements": "Si O O Si O O Si O O O O O O O O O O O Si Si O Si O O O O Si Si O O Si O O Si Si O Si O Si Si O O O O Si Si O O O O O O O Si Si O O O Si Si Si O O Si O O O Si O O O Si O Hf Hf O Hf O O O Hf O O Hf O O O O O O Hf Hf Hf O O O O Hf O Hf Hf O O Hf Hf O O Hf O Hf Hf O Hf O Hf O Hf O O O O O Hf O O Hf O O O Hf O O O O O O O O O O O Hf O Hf O O O Te O O O Te O O Te O O O O Te O O Te O Te O Te O O Te O Te Te O O Te O O Te O", "tags": "110110010111001001101111011001000100010100000111100100100011011010001010111222122112212221121211222211121221122221121111221122121121211221221112111111111111111111111111111111111111", "positions_angstrom": [[5.266, 9.405, 11.076], [3.5, 6.727, 9.883], [6.627, 9.704, 5.521], [9.063, 2.299, 11.794], [7.861, 6.243, 12.266], [6.718, 4.893, 7.715], [4.509, 2.993, 8.428], [5.89, 2.908, 9.245], [7.6, 8.615, 7.813], [9.894, 0.419, 9.55], [5.343, 5.668, 11.556], [6.608, 9.363, 10.182], [5.556, 5.339, 5.378], [1.045, 4.351, 6.038], [4.122, 9.957, 10.07], [8.348, 3.036, 8.378], [1.243, 9.675, 5.652], [7.482, 4.549, 10.378], [1.332, 5.27, 12.183], [0.204, 8.68, 6.428], [4.622, 8.108, 11.807], [6.232, 1.512, 12.239], [10.276, 8.806, 16.134], [9.044, 8.046, 13.693], [4.457, 6.346, 7.497], [7.558, 1.821, 11.383], [4.022, 6.626, 11.408], [7.862, 9.688, 6.598], [9.864, 2.401, 6.341], [1.437, 4.507, 10.716], [4.021, 10.445, 8.538], [7.293, 3.114, 5.93], [2.915, 6.08, 5.404], [0.819, 3.184, 10.002], [3.371, 5.82, 8.56], [4.822, 3.277, 6.848], [7.117, 3.914, 8.958], [0.918, 9.529, 10.71], [1.555, 5.878, 6.294], [6.883, 5.876, 11.056], [3.652, 4.265, 8.978], [3.831, 10.454, 5.417], [1.917, 5.953, 7.875], [3.85, 1.557, 8.627], [6.113, 4.17, 6.376], [0.433, 0.6, 10.832], [6.894, 6.917, 9.818], [6.829, 7.043, 19.048], [5.777, 10.421, 12.264], [1.891, 1.73, 6.27], [5.171, 9.845, 7.556], [1.52, 1.786, 10.572], [8.015, 0.734, 7.086], [0.844, 2.901, 6.775], [9.224, 6.564, 13.086], [9.223, 9.119, 5.92], [2.683, 10.059, 7.702], [0.941, 3.118, 8.388], [10.289, 9.316, 9.49], [7.547, 8.321, 9.393], [2.395, 0.167, 6.215], [9.233, 5.557, 14.427], [8.247, 3.257, 15.769], [8.362, 2.306, 6.907], [2.776, 6.086, 12.308], [4.749, 7.971, 5.498], [0.517, 7.113, 6.037], [4.431, 6.442, 5.883], [9.074, 8.361, 9.954], [0.293, 8.938, 8.035], [9.799, 3.097, 10.599], [5.069, 9.499, 5.957], [2.859, 5.816, 21.574], [9.137, 0.287, 21.006], [5.761, 10.481, 14.887], [3.754, 9.108, 24.803], [4.871, 7.359, 25.092], [6.236, 0.356, 26.564], [3.95, 0.657, 14.036], [3.752, 5.613, 24.803], [4.869, 0.358, 25.089], [7.858, 10.154, 15.099], [5.882, 1.644, 16.18], [7.534, 9.102, 26.192], [3.754, 2.11, 24.801], [2.191, 3.004, 20.631], [9.004, 5.605, 24.804], [6.28, 2.102, 24.606], [8.679, 0.352, 26.614], [5.258, 4.012, 16.97], [3.842, 3.962, 21.478], [2.286, 9.106, 26.196], [1.057, 5.45, 22.508], [3.43, 3.86, 26.616], [0.316, 7.294, 22.982], [0.392, 5.583, 20.537], [8.678, 3.85, 26.613], [4.868, 3.861, 25.089], [8.683, 7.354, 26.62], [7.531, 2.101, 26.19], [3.679, 0.132, 21.135], [6.876, 4.097, 18.883], [5.012, 7.592, 22.962], [2.283, 2.108, 26.191], [4.102, 7.371, 21.138], [0.987, 3.859, 26.565], [9.005, 9.102, 24.803], [0.994, 9.203, 22.5], [0.05, 1.728, 20.606], [10.123, 7.354, 25.095], [10.119, 3.853, 25.09], [1.034, 9.097, 24.612], [7.534, 5.603, 26.192], [10.264, 0.464, 22.92], [1.469, 1.986, 18.985], [3.435, 7.361, 26.622], [1.076, 2.236, 22.393], [10.316, 3.865, 22.901], [7.576, 0.358, 22.384], [7.69, 9.077, 17.561], [6.282, 9.1, 24.608], [6.242, 7.354, 26.566], [6.443, 9.096, 22.406], [4.27, 4.163, 19.332], [6.237, 3.857, 26.564], [2.283, 5.609, 26.195], [2.257, 0.547, 22.459], [1.03, 2.102, 24.608], [7.623, 9.333, 20.437], [5.458, 5.786, 18.518], [6.281, 5.604, 24.607], [5.062, 0.255, 22.957], [1.031, 5.602, 24.61], [8.307, 5.438, 20.784], [3.045, 2.426, 17.676], [3.429, 0.36, 26.614], [9.003, 2.101, 24.8], [9.701, 9.982, 18.87], [0.992, 7.353, 26.571], [0.988, 0.358, 26.565], [7.625, 2.898, 21.399], [6.215, 1.932, 22.488], [7.597, 7.405, 22.388], [10.119, 0.353, 25.09], [10.042, 1.024, 12.134], [2.414, 7.476, 16.237], [2.614, 8.698, 21.435], [1.193, 8.475, 17.304], [10.194, 9.149, 21.09], [0.069, 6.325, 12.211], [8.896, 3.228, 13.117], [4.796, 2.61, 18.286], [6.552, 1.718, 13.812], [0.709, 3.958, 18.308], [8.424, 3.698, 19.856], [5.188, 3.679, 22.97], [2.64, 0.448, 19.509], [4.415, 9.47, 16.093], [0.12, 1.506, 17.524], [1.507, 5.463, 19.042], [8.165, 1.507, 19.258], [5.103, 9.186, 20.858], [8.894, 0.71, 17.645], [4.749, 1.973, 21.029], [8.363, 8.153, 19.156], [5.507, 5.637, 21.119], [4.318, 7.686, 15.425], [4.879, 2.353, 11.869], [6.18, 8.39, 14.647], [9.831, 3.759, 14.701], [5.253, 6.649, 16.659], [7.099, 5.596, 22.292], [3.427, 2.255, 13.217], [4.188, 3.406, 14.454], [2.399, 3.77, 22.924], [6.208, 3.323, 15.275], [1.072, 4.211, 13.37], [0.439, 6.831, 18.027], [8.146, 8.334, 15.475], [4.019, 6.922, 19.196]]}, "structure_after_r2SCAN": {"cell_angstrom": [10.5, 10.5, 32.0], "elements": "Si O O Si O O Si O O O O O O O O O O O Si Si O Si O O O O Si Si O O Si O O Si Si O Si O Si Si O O O O Si Si O O O O O O O Si Si O O O Si Si Si O O Si O O O Si O O O Si O Hf Hf O Hf O O O Hf O O Hf O O O O O O Hf Hf Hf O O O O Hf O Hf Hf O O Hf Hf O O Hf O Hf Hf O Hf O Hf O Hf O O O O O Hf O O Hf O O O Hf O O O O O O O O O O O Hf O Hf O O O Te O O O Te O O Te O O O O Te O O Te O Te O Te O O Te O Te Te O O Te O O Te O", "tags": "110110010111001001101111011001000100010100000111100100100011011010001010111222122112212221121211222211121221122221121111221122121121211221221112111111111111111111111111111111111111", "positions_angstrom": [[5.296, 9.482, 11.056], [3.556, 6.742, 9.865], [6.627, 9.704, 5.521], [9.095, 2.399, 11.822], [7.96, 6.368, 12.212], [6.718, 4.893, 7.715], [4.509, 2.993, 8.428], [5.89, 2.912, 9.245], [7.6, 8.615, 7.813], [9.933, 0.479, 9.509], [5.415, 5.737, 11.56], [6.624, 9.415, 10.144], [5.556, 5.339, 5.378], [1.045, 4.351, 6.038], [4.113, 9.949, 10.053], [8.348, 3.036, 8.378], [1.243, 9.675, 5.652], [7.497, 4.587, 10.358], [1.382, 5.378, 12.119], [0.204, 8.68, 6.428], [4.685, 8.167, 11.787], [6.259, 1.626, 12.258], [10.463, 9.252, 15.995], [9.203, 8.233, 13.604], [4.457, 6.346, 7.497], [7.587, 1.96, 11.4], [4.092, 6.687, 11.392], [7.862, 9.688, 6.598], [9.864, 2.401, 6.341], [1.481, 4.592, 10.66], [4.021, 10.445, 8.538], [7.293, 3.114, 5.93], [2.915, 6.08, 5.404], [0.847, 3.247, 10.005], [3.371, 5.82, 8.56], [4.822, 3.277, 6.848], [7.117, 3.914, 8.958], [0.934, 9.599, 10.702], [1.555, 5.878, 6.294], [6.952, 5.935, 11.048], [3.652, 4.265, 8.978], [3.831, 10.454, 5.417], [1.917, 5.953, 7.875], [3.85, 1.557, 8.627], [6.113, 4.17, 6.376], [0.444, 0.671, 10.818], [6.933, 6.95, 9.79], [6.864, 7.718, 19.078], [5.778, 10.566, 12.153], [1.891, 1.73, 6.27], [5.171, 9.845, 7.556], [1.539, 1.852, 10.579], [8.015, 0.734, 7.086], [0.844, 2.901, 6.775], [9.326, 6.744, 13.024], [9.223, 9.119, 5.92], [2.683, 10.059, 7.702], [0.941, 3.118, 8.388], [10.312, 9.373, 9.488], [7.57, 8.363, 9.398], [2.395, 0.167, 6.215], [9.367, 5.746, 14.359], [8.335, 3.591, 15.778], [8.362, 2.306, 6.907], [2.838, 6.155, 12.278], [4.749, 7.971, 5.498], [0.517, 7.113, 6.037], [4.431, 6.442, 5.883], [9.091, 8.436, 9.961], [0.293, 8.938, 8.035], [9.832, 3.186, 10.61], [5.069, 9.499, 5.957], [2.903, 6.469, 21.572], [9.177, 0.905, 20.972], [6.024, 10.752, 15.092], [3.796, 9.757, 24.782], [4.914, 8.009, 25.071], [6.279, 1.006, 26.543], [4.159, 0.738, 14.149], [3.795, 6.262, 24.782], [4.912, 1.008, 25.068], [8.118, 10.423, 14.995], [6.118, 1.945, 16.272], [7.577, 9.751, 26.172], [3.796, 2.76, 24.78], [2.212, 3.706, 20.562], [9.047, 6.255, 24.783], [6.323, 2.752, 24.585], [8.721, 1.002, 26.594], [5.423, 4.332, 16.924], [3.882, 4.61, 21.468], [2.329, 9.756, 26.176], [1.101, 6.101, 22.489], [3.472, 4.51, 26.595], [0.365, 7.94, 22.949], [0.455, 6.206, 20.502], [8.721, 4.5, 26.592], [4.911, 4.51, 25.068], [8.726, 8.004, 26.6], [7.574, 2.751, 26.169], [3.732, 0.758, 21.14], [7.047, 4.783, 18.825], [5.051, 8.231, 22.928], [2.326, 2.758, 26.171], [4.138, 8.016, 21.11], [1.03, 4.508, 26.544], [9.048, 9.751, 24.782], [1.038, 9.849, 22.483], [0.121, 2.321, 20.575], [10.165, 8.003, 25.074], [10.161, 4.503, 25.069], [1.077, 9.747, 24.591], [7.576, 6.252, 26.172], [10.297, 1.112, 22.891], [1.49, 2.596, 18.98], [3.478, 8.01, 26.602], [1.112, 2.874, 22.386], [10.359, 4.51, 22.859], [7.606, 0.999, 22.327], [7.879, 9.472, 17.42], [6.325, 9.75, 24.587], [6.284, 8.004, 26.545], [6.482, 9.738, 22.397], [4.394, 4.723, 19.299], [6.28, 4.506, 26.543], [2.326, 6.258, 26.174], [2.3, 1.197, 22.434], [1.073, 2.752, 24.587], [7.686, 9.975, 20.339], [5.58, 6.375, 18.579], [6.324, 6.253, 24.586], [5.105, 0.9, 22.932], [1.074, 6.252, 24.589], [8.356, 6.104, 20.79], [3.064, 3.082, 17.652], [3.472, 1.009, 26.593], [9.046, 2.751, 24.779], [9.769, 10.564, 18.81], [1.035, 8.003, 26.55], [1.03, 1.008, 26.544], [7.624, 3.566, 21.347], [6.254, 2.58, 22.473], [7.63, 8.051, 22.369], [10.162, 1.002, 25.069], [10.048, 1.094, 12.109], [2.536, 7.87, 16.179], [2.659, 9.353, 21.405], [1.381, 8.938, 17.185], [10.245, 9.786, 21.066], [0.146, 6.456, 12.11], [8.978, 3.33, 13.145], [4.783, 3.116, 18.329], [6.619, 1.842, 13.814], [0.683, 4.545, 18.287], [8.518, 4.38, 19.88], [5.234, 4.331, 22.943], [2.743, 1.127, 19.483], [4.633, 9.73, 16.245], [0.19, 2.091, 17.451], [1.552, 5.997, 19.022], [8.278, 2.142, 19.195], [5.162, 9.819, 20.838], [8.986, 1.31, 17.618], [4.779, 2.615, 21.024], [8.454, 8.736, 19.14], [5.568, 6.27, 21.097], [4.532, 8.042, 15.407], [4.9, 2.497, 11.954], [6.361, 8.681, 14.721], [9.936, 3.965, 14.672], [5.346, 6.942, 16.649], [7.143, 6.246, 22.288], [3.538, 2.302, 13.367], [4.264, 3.5, 14.557], [2.451, 4.394, 22.895], [6.319, 3.597, 15.326], [1.102, 4.325, 13.302], [0.558, 7.401, 18.007], [8.481, 8.658, 15.477], [4.08, 7.494, 19.181]]}, "run_times": ["melt and quench of 2 cells with the learned potential PET-MAD, 64 runs (180 atoms): 2,871 to 10,060 s each on 4 vCPUs (AMD EPYC, Intel Xeon).", "r²SCAN relaxation, 128 runs (180 atoms): 181 to 1,734 s each on 16 vCPUs (AMD EPYC, Intel Xeon).", "HSE06 single point, 4 runs (180 atoms): 1,315 to 2,470 s each on 16 vCPUs (Intel Xeon)."]}